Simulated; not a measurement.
{"formula": "YNiAl", "space_group": "P-62m", "property": "relaxed structure and formation energy", "method": {"name": "r²SCAN", "program": "dft", "known_error": "On alloys and other crystals with few anions or none in our tests, it missed measured formation enthalpies by 0.05 eV per atom and volumes by 1.5% on average."}, "notes": ["A learned potential took the relaxation's first steps, and DFT finished it. No distortion of lower symmetry was looked for, except any that an order of spins or orbitals brings, so the crystal may be unstable against one.", "The hull is built from a list of measured and predicted phases of these elements, in the same method. Most of those were relaxed by a learned potential and then loosely by DFT, which in a few left the potential's cell as it was.", "In our tests the cohesive energies of 22 transition metals missed by 0.4 eV per atom on average, and a compound carries its elements' errors in proportion.", "The states at the Fermi level are averaged over about 0.1 eV.", "A label such as Ni1 counts that element's sites, in the structure's order.", "The formation energy is relative to hcp Y (ferromagnetic in r²SCAN, unlike the real metal; the moments lower it by about 40 meV per atom), ferromagnetic fcc Ni and fcc Al.", "A real form can lie above another if it is made at high pressure or temperature. DFT can also misrank two forms, as r²SCAN puts rutile above anatase, and hcp Co above bcc."], "values": {"formation_energy_eV_per_atom": -0.59, "energy_above_hull_meV_per_atom": 8, "cohesive_energy_eV_per_atom": 4.71, "band_gap_eV": 0.0, "states_at_fermi_level_per_eV_per_atom": 0.78, "unenhanced_sommerfeld_coefficient_mJ_per_K2_per_mol_of_atoms": 1.83, "density_g_per_cm3": 5.35, "volume_Å3_per_atom": 18.05, "magnetic_order": "none", "dimensions_of_bonding": 3, "is_polar": false, "nearest_neighbours_Å": {"Ni–Al": 2.51, "Y–Ni": 2.84}, "neighbours": {"Y": "5 Ni (4 at 2.84 and 1 at 2.93 Å), 6 Al (2 at 3.10 and 4 at 3.18 Å) and 4 Y at 3.65 Å", "Ni1": "6 Al at 2.51 Å and 3 Y at 2.93 Å", "Ni2": "3 Al at 2.75 Å and 6 Y at 2.84 Å", "Al": "4 Ni (2 at 2.51 and 2 at 2.75 Å), 2 Al at 2.84 Å and 6 Y (2 at 3.10 and 4 at 3.18 Å)"}, "shortest_distances_of_other_pairs_Å": {"Ni–Ni": 3.81}, "lowest_mixture_of_other_formulas": [{"formula": "Y2Ni2Al", "space_group": "Immm", "share_of_atoms": 0.556, "formation_energy_eV_per_atom": -0.519, "structure_is_from": "the Materials Project"}, {"formula": "YNiAl2", "space_group": "Cmcm", "share_of_atoms": 0.444, "formation_energy_eV_per_atom": -0.681, "structure_is_from": "the Materials Project"}], "energy_above_that_mixture_meV_per_atom": 2}, "structure": {"cell": {"a": 7.017, "c": 3.809}, "sites": [["Y", "3f", 0.4181, 0, 0], ["Ni", "1a", 0, 0, 0], ["Ni", "2d", "1/3", "2/3", 0.5], ["Al", "3g", 0.7661, 0, 0.5]], "relaxed_in": "r²SCAN", "before_relaxation": {"source": "a calculated one from the Materials Project", "space_group": "P-62m", "cell": {"a": 6.938, "c": 3.888}, "sites": [["Y", "3f", 0.417, 0, 0], ["Ni", "1a", 0, 0, 0], ["Ni", "2d", "1/3", "2/3", 0.5], ["Al", "3g", 0.7675, 0, 0.5]]}}, "notes_on_the_results": {"notes": ["The crystal lies 8 meV per atom above another structure of this formula, one built by analogy with a form of YNiGa, in space group Pnma. That structure has a formation energy of −0.598 eV per atom and 18.0 Å³ per atom, and is listed with 12 atoms in its primitive cell. On its own mesh of k-points, that structure's gap is zero in r²SCAN.", "The relaxed crystal is itself among the listed phases, one from the Materials Project, and the Materials Project or the COD lists a sample in its space group.", "No lower state came from starting with parallel spins."]}, "run_times": {"relaxation_and_ground_state": ["r²SCAN single point, 5 runs (9 atoms): from 6 s (250 k-points, light settings) to 38 s (250 k-points, spin-polarised, light settings) on 4 vCPUs (AMD EPYC), summing to 1.8 min.", "r²SCAN relaxation (9 atoms, 270 k-points, 5 steps): 36 s on 4 vCPUs (AMD EPYC).", "r²SCAN relaxation (9 atoms, 637 k-points, 6 steps): 55 s on 16 vCPUs (AMD EPYC).", "r²SCAN single point with band energies (9 atoms, 360 k-points, bands at 144 k-points): 18 s on 16 vCPUs (AMD EPYC).", "Together these used 29 vCPU-minutes."]}}